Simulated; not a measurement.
{"formula": "GaGeSe3", "space_group": "P-31m", "property": "band gap under pressure", "method": {"name": "r²SCAN+rVV10, from cells of slightly less and more volume with the shape and atoms relaxed, at 0 K", "program": "dft", "known_error": "In our tests of r²SCAN on nine mostly stiff crystals without moments, the gap's dE/d ln V was on average 1.0 eV from the measured one and its dE/dP 7 meV per GPa, though a soft crystal's error per GPa can be many times that."}, "notes": ["Its molecules, chains or layers are only weakly bound to one another, so the modulus, and any slope per GPa, is rough."], "caution": "Some of these results are doubtful; see the notes after them.", "values": {"gap_slope_with_pressure_meV_per_GPa": -42.1, "gap_slope_with_log_volume_eV": 1.14, "least_direct_gap_slope_with_log_volume_eV": -0.9, "hydrostatic_bulk_modulus_GPa": 27.1}, "structure": {"cell": {"a": 6.398, "c": 6.702}, "sites": [["Ga", "2c", "1/3", "2/3", 0], ["Ge", "2e", 0, 0, 0.1751], ["Se", "6k", 0.3606, 0, 0.2487]], "relaxed_in": "r²SCAN+rVV10", "starting_structure": "a calculated one from the Alexandria database"}, "ground_state": {"method": "r²SCAN+rVV10", "program": "dft", "energy_above_hull_meV_per_atom": 69, "band_gap_eV": 0.91, "magnetic_order": "none"}, "notes_on_the_results": {"notes": ["With 2% less and more volume (steps of 0.02 in ln V), and the shape and atoms relaxed, the pressure changes by +0.60 and −0.48 GPa, which is a bulk modulus of 27.1 GPa. Each 1% of volume changes a by 0.12% and c by 0.75%.", "The r²SCAN+rVV10 gap changes by −23 meV when squeezed and by +22 meV when stretched, so dE/d ln V is 1.14 eV and dE/dP is −42.1 meV per GPa.", "The least direct gap changes by +21 meV when squeezed and by −15 meV when stretched, so its dE/d ln V is −0.90 eV and its dE/dP is 33.4 meV per GPa.", "A slope of under 1 eV in the volume is within the method's error, so even its sign is unsure.", "The remaining notes are on the crystal's structure and ground state.", "At its size, the gap in r²SCAN+rVV10 is typically 20 to 40% too narrow, by our tests, and can be under half the real one."]}, "run_times": {"this_property": ["r²SCAN+rVV10 relaxation in a fixed cell, 5 runs (10 atoms, 192 k-points): from 6 s (1 step) to 16 s (5 steps) on 16 vCPUs (AMD EPYC), summing to 51 s.", "r²SCAN+rVV10 single point with band energies, 3 runs (10 atoms, 5×5×5 k-mesh): from 16 s (bands at 19 k-points) to 19 s (bands at 33 k-points) on 4 vCPUs (AMD EPYC), summing to 51 s.", "Together these used 17 vCPU-minutes."]}}